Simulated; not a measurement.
{"formula": "Ca5Bi3F", "space_group": "I4/mcm", "property": "point defect", "of": {"defect": "interstitial H"}, "method": {"name": "HSE06 supercell at one k-point, with the atoms held where r²SCAN+rVV10 left them after a search in PBEsol, and corrected for its size", "program": "VASP 6.6.1, with our DFT code for the band gap and the permittivities, and pydefect 0.10.1 for the correction", "known_error": "Hydrogen's levels were 0.09 eV from measured ones on average in eight semiconductors."}, "notes": ["Charges from +1 to −1 were calculated, in a supercell of 72 atoms whose images lie 12.2 Å apart. There, at one mean-value k-point, away from Γ, VASP relaxed twelve defect structures with PBEsol, and then, with r²SCAN+rVV10, the best at each charge that the defect held. A relaxation stops, often at its first step in the second functional, once it is predicted to gain under 4 meV more in the first or 8 meV in the second, and that gain is counted. One that runs out of steps may have up to 50 meV left. The size correction (after Kumagai and Oba) uses a static permittivity of 18 to 25 by axis, from our DFT code's perturbation theory with r²SCAN. That functional gives this crystal a direct gap of only 0.48 eV, so the permittivity is a rough one, from a coarse k-mesh that avoids the points of high symmetry.", "Only its likeliest places were calculated, so a lower one may have been missed. Only the nearest neighbours are listed, so longer bonds may be left out.", "A shallow level's depth isn't the hybrid's own, since the model takes its mass and permittivity from the study in r²SCAN.", "The remaining notes are on the crystal's structure and ground state.", "Without spin–orbit coupling, the gap in r²SCAN+rVV10 of a compound of Pb, Bi or Po can be far wider than the real one, as it is in PbTe and Bi₂Te₃.", "With spin–orbit coupling a gap in r²SCAN+rVV10 is usually too narrow, so it needn't be nearer the real one than the gap without."], "caution": "Some of these results are doubtful; see the notes after them.", "structure": {"cell": {"a": 8.601, "c": 13.937}, "sites": [["Ca", "4c", 0, 0, 0], ["Ca", "16l", 0.1466, 0.6466, 0.1421], ["Bi", "4a", 0, 0, 0.25], ["Bi", "8h", 0.3429, 0.8429, 0], ["F", "4b", 0, 0.5, 0.25]], "relaxed_in": "r²SCAN+rVV10", "starting_structure": "a guess, made by putting other elements into another crystal's structure, and relaxing or resizing it with learned potentials"}, "values": {"host_band_gap_eV": 0.42, "stable_charges": [0, -1], "transition_levels": [{"charges": "0/-1", "above_valence_band_eV": 0.0, "below_conduction_band_eV": 0.42, "kind": "shallow acceptor"}]}, "ground_state": {"method": "r²SCAN+rVV10", "program": "our DFT code", "energy_above_hull_meV_per_atom": 0, "magnetic_order": "none"}, "notes_on_the_results": {"notes": ["VASP then ran HSE06 on two of the defect's structures and on the perfect cell, with the atoms held. Those are the states that were stable in r²SCAN or might become so, and the hybrid hasn't tested any other charge. The valence-band top is the perfect cell's highest level, moved by r²SCAN's step from its k-point to the true top, and the gap of 0.4 eV is HSE06's by our DFT code. Spin–orbit coupling is left out, and may narrow that gap by up to about 1 eV.", "As the Fermi level rises through the gap, the defect's charge goes from 0 to −1. (0/−1) is shallow: no deeper state of its hole was found, and a hydrogen-like model with a calculated band mass of 0.29 free-electron masses binds it by under 0.01 eV. No positive state was found to be stable in the gap.", "Counting from the valence-band top, the study from r²SCAN+rVV10's energies, in the same gap, has (0/−1) shallow, under 0.01 eV from the valence-band top by a hydrogen-like model.", "At a charge of −1, it has 4 Ca at 2.15 to 2.51 Å and 1 F at 2.37 Å.", "In HSE06 some of the charge is in a band at a charge of 0, so that state is left out.", "These further numbers aren't settled. A state at a charge of 0 isn't counted, since some of the charge is in a band. If it is counted, then by HSE06's own states, at 0 and −1, (0/−1) lies 0.20 eV inside the valence band. The energy of so spread a hole depends on the cell. At its one k-point, the perfect crystal's highest filled level lies 0.35 eV below the valence-band top, and the hole gains up to 0.06 eV by exchange with itself."]}, "run_times": {"this_property": ["Our DFT code, r²SCAN single point, 2 runs (18 atoms): 12 s (16 k-points) and 19 s (75 k-points) on 4 vCPUs (AMD EPYC).", "Our DFT code, r²SCAN single point with band energies (18 atoms, 75 k-points, bands at 49 k-points): 19 s on 16 vCPUs (AMD EPYC).", "Our DFT code, r²SCAN single point with band energies (18 atoms, 75 k-points, bands at 3 k-points): 18 s on 4 vCPUs (AMD EPYC).", "Our DFT code, HSE06 single point with band energies (18 atoms, 32 k-points, bands at 1 k-point): 2.6 min on 16 vCPUs (AMD EPYC).", "Our DFT code, r²SCAN single point with band energies (18 atoms, 75 k-points, bands at 4 k-points): 16 s on 4 vCPUs (AMD EPYC).", "Our DFT code, r²SCAN DFPT permittivity and Born charges with their ground state (18 atoms, 16 k-points): 2.9 min on 16 vCPUs (AMD EPYC).", "Our DFT code, r²SCAN DFPT Γ-point phonons with their ground state (18 atoms, 16 k-points): 18 min on 16 vCPUs (AMD EPYC).", "pydefect, finite-size charge corrections, 13 runs: 2 to 3 s each on 4 vCPUs, summing to 29 s.", "Its runs, timed or not, include those on the perfect crystal, and the semilocal search for the defect's structures."]}}